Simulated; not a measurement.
{"formula": "PbSe", "space_group": "Pm-3m", "property": "shifts of the vibrations at Γ with pressure", "method": {"name": "harmonic modes at Γ, from force constants by displacements in r²SCAN+rVV10, in cells with 2% less and more volume, with the shape and atoms relaxed", "program": "The DFT code, with our own scripts for the modes and their slopes", "known_error": "In our only test on a metal, Sb, the slope was nearly twice the measured one, while in 14 insulators without moments, half of 62 measured slopes, all under 10 cm⁻¹ per GPa, were met within 0.4."}, "notes": ["A line whose frequency is imaginary or zero is given no shift.", "A negative frequency is an imaginary one.", "The k-points can move a metal's low modes far: in our tests a denser mesh raised one by half in one metal, and made a large imaginary one real in another.", "The vibrations are calculated without spin–orbit coupling, which can shift them with such heavy atoms."], "caution": "Some of these results are doubtful; see the notes after them.", "values": {"highest_mode_slope_cm-1_per_GPa": null, "highest_mode_gruneisen_parameter": null, "least_gruneisen_parameter_of_modes_from_50_cm-1": null, "modes": [{"frequency_cm-1": -73, "symmetry": "T1u", "allowed_in": "infrared", "gruneisen_parameter": null, "slope_cm-1_per_GPa": null, "kinetic_energy_and_motion": "Se 72%, Pb 28%"}], "bulk_modulus_GPa": 57}, "measured": ["Measured on PbSe (rock salt, Fm-3m): bulk modulus 47.9 GPa (298 K, high-pressure neutron powder diffraction).", "Measured on PbSe (cubic, Fm-3m): bulk modulus 54 GPa (from elastic constants).", "Measured on PbSe (Fm-3m): bulk modulus 48.5 GPa."], "structure": {"cell": {"a": 3.739}, "sites": [["Pb", "1a", 0, 0, 0], ["Se", "1b", 0.5, 0.5, 0.5]], "relaxed_in": "r²SCAN+rVV10", "starting_structure": "a calculated one from the Materials Project"}, "ground_state": {"method": "r²SCAN+rVV10", "program": "dft", "energy_above_hull_meV_per_atom": 238, "magnetic_order": "none"}, "notes_on_the_results": {"notes": ["If it's really a metal, free electrons largely hide the infrared lines.", "An imaginary frequency means that in r²SCAN+rVV10 the crystal would distort along that vibration. Moving the atoms along the vibration at 73i cm⁻¹ would lower the space group to P4mm, R3m or Amm2, or further, depending on how its components are combined.", "No shift counts as a value, since the structure is unstable as calculated.", "Its harmonic spectrum, by frozen waves, has a mode of 96i cm⁻¹ at M, so the crystal may distort at 0 K, and all of this is for the undistorted structure.", "The remaining notes are on the crystal's structure and ground state.", "The crystal lies 238 meV per atom above another structure of this formula, a measured one (COD 9011360) in space group Fm-3m.", "Spin–orbit coupling takes the ground state's density of states at the Fermi level from 0.31 to 0.41 per eV per atom."]}, "run_times": {"this_property": ["r²SCAN+rVV10 relaxation in a fixed cell, 3 runs (2 atoms, 4,394 k-points, 1 step): 7 to 8 s each on 4 vCPUs (AMD EPYC), summing to 23 s.", "r²SCAN+rVV10 finite-difference Γ-point phonons with their ground state, 3 runs (2 atoms, 4,000 k-points): 12 to 16 s each on 16 vCPUs (AMD EPYC), summing to 41 s.", "Together these used 12 vCPU-minutes."]}}